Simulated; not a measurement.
{"formula": "Sr(BF4)2", "space_group": "P-3m1", "property": "band gap", "method": {"name": "HSE06, without phonons or spin–orbit coupling, but for the values that name the coupling", "program": "dft"}, "caution": "The crystal's structure or ground state is in some doubt; see the notes after the results.", "structure": {"cell": {"a": 5.799, "c": 4.705}, "sites": [["Sr", "1a", 0, 0, 0], ["B", "2d", "1/3", "2/3", 0.3863], ["F", "2d", "1/3", "2/3", 0.6772], ["F", "6i", 0.2019, 0.7981, 0.2799]], "relaxed_in": "r²SCAN+rVV10", "starting_structure": "a calculated one from the Alexandria database"}, "values": {"band_gap_eV": 10.21, "gap_type": "indirect", "valence_top_at": "A", "conduction_bottom_at": "Γ", "least_direct_gap_eV": 10.3, "least_direct_gap_at": "Γ", "band_gap_with_spin_orbit_eV": 10.2}, "ground_state": {"method": "r²SCAN+rVV10", "program": "dft", "energy_above_hull_meV_per_atom": 42, "band_gap_eV": 8.61, "magnetic_order": "none"}, "notes_on_the_results": {"notes": ["The gap with spin–orbit coupling is HSE06's, less the 0.01 eV that the coupling takes from the gap in r²SCAN on this structure.", "The remaining notes are on the crystal's structure and ground state.", "The crystal's relaxation moved far from the starting structure.", "The crystal lies 42 meV per atom above another structure of this formula, one built by analogy with a form of BaB₂F₈, in space group C2/m.", "Another structure of this formula, in space group Pbca, lies 38 meV per atom below the crystal."], "on_the_method": {"known_error": "In our tests on 19 halides to which it gave over 6 eV, HSE06 was 2 eV narrower than the measured gap on average."}}, "run_times": {"this_property": ["HSE06 single point (11 atoms, 48 k-points): 12 s on 16 vCPUs (AMD EPYC).", "r²SCAN single point, 2 runs (11 atoms): 5 s (80 k-points) and 12 s (384 k-points) on 4 vCPUs (AMD EPYC).", "r²SCAN single point with band energies, 2 runs (11 atoms, 80 k-points): 9 s (bands at 12 k-points) and 10 s (bands at 68 k-points) on 4 vCPUs (AMD EPYC).", "r²SCAN+SOC single point with band energies (11 atoms, 80 k-points, with a search for the band edges over many further k-points): 9 s on 16 vCPUs (AMD EPYC).", "Together these used 8.0 vCPU-minutes.", "Of these, the runs added for a study of the band edges with spin–orbit coupling (methods run: r²SCAN, r²SCAN+SOC) used 4.8 vCPU-minutes.", "A calculation may also rest on runs that weren't added for it."]}}